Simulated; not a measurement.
{"formula": "Sc6AuP2Se3", "space_group": "C2/m", "property": "plasma frequency and Fermi velocity", "method": {"name": "r²SCAN", "program": "The DFT code and BoltzTraP2 26.3.1", "known_error": "In our tests on 28 metals, its plasma frequencies missed the measured ones by 13% in the median and were mostly too high, most of all in the magnets Fe and FeSn, at 1.7 and 2.6 times the measured."}, "notes": ["BoltzTraP2 interpolated the bands from 4730 irreducible k-points. The sums over the Fermi surface are at 300 K, without spin–orbit coupling. The plasma frequency is Drude's, unscreened. All electrons are taken to have one mean free path λ, which isn't calculated. Correlations that make electrons heavier are left out."], "structure": {"cell": {"a": 16.786, "b": 3.795, "c": 7.787, "beta": 103.37}, "sites": [["Sc", "4i", 0.1689, 0, 0.1021], ["Sc", "4i", 0.1732, 0, 0.572], ["Sc", "4i", 0.4938, 0, 0.7445], ["Au", "2a", 0, 0, 0], ["P", "4i", 0.3326, 0, 0.6639], ["Se", "2c", 0, 0, 0.5], ["Se", "4i", 0.3339, 0, 0.1672]], "relaxed_in": "r²SCAN", "starting_structure": "a calculated one from the Alexandria database"}, "values": {"plasma_frequency_eV": 2.53, "rms_fermi_velocity_1e5_m_per_s": 3.09, "resistivity_times_mean_free_path_1e-16_ohm_m2": 25.8, "lowest_plasma_frequency_eV": 2.0, "highest_plasma_frequency_eV": 2.93, "resistivity_times_mean_free_path_along_best_axis_1e-16_ohm_m2": 20.6, "resistivity_times_mean_free_path_along_worst_axis_1e-16_ohm_m2": 35.7}, "ground_state": {"method": "r²SCAN", "program": "dft", "energy_above_hull_meV_per_atom": 61, "magnetic_order": "none"}, "notes_on_the_results": {"notes": ["The plasma frequency is 2.93 eV along b, 2.58 at 3° from the normal to the ab plane and 2.00 at 3° from a, with a root mean square of 2.53. On their own k-mesh, these sums have 0.52 states per eV and atom at the Fermi level.", "The resistivity times λ is 20.6 × 10⁻¹⁶ Ω m² along b, 25.1 at 3° from the normal to the ab plane and 35.7 at 3° from a, with a harmonic mean of 25.8."]}, "run_times": {"this_property": ["r²SCAN single point with band energies, 11 runs (12 atoms, 192 k-points): from 15 s (bands at 86 k-points) to 70 s (bands at 1,968 k-points) on 16 vCPUs, summing to 5.8 min.", "BoltzTraP2, band interpolation and Boltzmann transport, 4 runs (12 atoms, 5 bands): from 3 s (86 irreducible k-points) to 24 s (1,968 irreducible k-points) on 4 vCPUs (AMD EPYC), summing to 36 s.", "BoltzTraP2, band interpolation and Boltzmann transport (12 atoms, 5 bands, 4,730 irreducible k-points): 62 s on 32 vCPUs (AMD EPYC).", "Together these used 2.1 vCPU-hours."]}}